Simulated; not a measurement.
{"formula": "Ba3InNb2O9", "space_group": "P-3m1", "property": "electric field gradients and quadrupole couplings", "method": {"name": "r²SCAN", "program": "dft", "known_error": "In our tests on 74 crystals, none a known magnet or with a U, 83 quadrupole couplings lay typically 10% from the measured ones, but small ones can be far off, and in four salts with nearly degenerate d orbitals Fe's Mössbauer splittings were mostly 1.6 to 3 times too large."}, "notes": ["The gradients are for atoms at rest. Vzz is the tensor's principal value of largest size. A coupling is the size of eQVzz/h, for the isotope's tabulated quadrupole moment Q (Stone, IAEA, INDC(NDS)-0833, 2021). A site's number counts its element's sites in the structure's order.", "Spin–orbit coupling is left out, which can move the gradients at and beside In. In our tests it moved some heavy elements' by next to nothing, and Bi's in Bi₂Se₃ by over half.", "The gradients are those of the magnetic state, whose order, uneven filling of the orbitals or slight distortion can give a site a gradient or an asymmetry that the structure's symmetry forbids. Where it makes a site's atoms differ, the largest is given. An NQR line leaves out the hyperfine field of that order, which would split it.", "The remaining notes are on the crystal's structure and ground state.", "Without a U, r²SCAN can turn an insulating oxide or halide with moments into a metal.", "r²SCAN can give a metal moments that are too large, or that the real one lacks, and can choose the wrong order."], "caution": "Some of these results are doubtful; see the notes after them.", "values": {"sites": {"Ba1": {"Vzz_1e21_V_per_m2": -0.73, "asymmetry": 0.0, "isotope": "137Ba", "quadrupole_coupling_size_MHz": 4.17, "highest_NQR_line_MHz": 2.08}, "Ba2": {"Vzz_1e21_V_per_m2": 0.27, "asymmetry": 0.0, "isotope": "137Ba", "quadrupole_coupling_size_MHz": 1.52, "highest_NQR_line_MHz": 0.761}, "In": {"Vzz_1e21_V_per_m2": -0.87, "asymmetry": 0.0, "Vzz_axis": "along c", "isotope": "115In", "quadrupole_coupling_size_MHz": 16.2, "highest_NQR_line_MHz": 2.69}, "Nb": {"Vzz_1e21_V_per_m2": null}, "O1": {"Vzz_1e21_V_per_m2": 1.04, "asymmetry": 0.06, "isotope": "17O", "quadrupole_coupling_size_MHz": 0.646, "highest_NQR_line_MHz": 0.194}, "O2": {"Vzz_1e21_V_per_m2": 3.58, "asymmetry": 0.01, "isotope": "17O", "quadrupole_coupling_size_MHz": 2.22, "highest_NQR_line_MHz": 0.665}}}, "structure": {"cell": {"a": 5.853, "c": 7.169}, "sites": [["Ba", "1a", 0, 0, 0], ["Ba", "2d", "1/3", "2/3", 0.3374], ["In", "1b", 0, 0, 0.5], ["Nb", "2d", "1/3", "2/3", 0.8354], ["O", "3e", 0.5, 0, 0], ["O", "6i", 0.1725, 0.8275, 0.6761]], "relaxed_in": "r²SCAN", "starting_structure": "a calculated one from the Alexandria database"}, "ground_state": {"method": "r²SCAN", "program": "dft", "energy_above_hull_meV_per_atom": 50, "magnetic_order": "antiferromagnetic", "kind_of_order_is_decided_in_this_method": false}, "notes_on_the_results": {"notes": ["In 10²¹ V/m², Vzz comes out as +0.17 (asymmetry 0.00) at Nb. That isn't given as a value, since it changes much with the k-points.", "By Löwdin's projections, In's p orbital along the axis of Vzz holds 0.43 electrons, and the two across it 0.42 each on average. These counts move charge from anions to cations, so they compare only between sites with like neighbours, and to about 0.03 electron. In our tests an imbalance of under 0.2 electron followed the gradient poorly.", "At Ba1, Ba2, O1 and O2, a coarser mesh of k-points may change the gradient by up to a quarter, or by 0.04 × 10²¹ V/m² where it is small.", "The remaining notes are on the crystal's structure and ground state.", "The magnetic order is undecided, since the lowest states are too close to rank with confidence.", "The Nb ions lie on a symmetry axis and, by a rough count from the net moment, may have their d level partly filled, and no run started from a Jahn–Teller distortion that alternates from ion to ion. So r²SCAN could have missed a gap that needs such a distortion, or an order of the orbitals or charges.", "The ground state's Fermi level lies about 0.3 eV above a gap of about 3.2 eV, with 2 electrons between them for every 30 atoms."]}, "run_times": {"this_property": ["r²SCAN single point with electric field gradients, 2 runs (30 atoms, spin-polarised): 20 s (144 k-points) and 21 s (243 k-points) on 16 vCPUs (AMD EPYC).", "r²SCAN single point (30 atoms, 243 k-points, spin-polarised): 33 s on 16 vCPUs (AMD EPYC).", "Together these used 20 vCPU-minutes."]}}